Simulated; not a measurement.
{"formula": "Cd3TeSe2", "space_group": "Fdd2", "property": "orbital make-up of the electronic states", "method": {"name": "r²SCAN+rVV10, with Löwdin's projections of the states", "program": "our DFT code", "known_error": "In our tests on 61 crystals, our DFT code and VASP agreed within 0.05 eV on a centre and 1 point on a share nine times in ten, but another choice of orbitals often changes a share by 10 to 60% of itself, and typically moves a centre by 0.1 eV, or by 0.3 for an early metal's d and 0.7 for a metal's p."}, "notes": ["Our DFT code projects the states on free atoms' orbitals, made orthogonal by Löwdin's method, and our own script averages over energy, so counts and shares are approximate.", "A shell's centre is the mean energy of the middle 80% of its filled states, over all its element's atoms, and its marks are the means around their 10% and 90% points. Its count includes its share of the bonds, so a formally empty shell has one too.", "In our tests against measurement (in arXiv:1505.05245 and arXiv:2007.11150), r²SCAN put the d states of Zn and Cd 1.6 to 3.2 eV too high.", "Energies are from the valence-band top, and states are counted down to −17 eV. A shell may have gaps between its marks, so its centre is a mean and needn't be a level. Weight in a distant band can pull a mark far out, and the centre too.", "The shares of the highest filled and the lowest empty state are means over any states that are degenerate with them. Those within 0.3 eV can differ, since a flatter band nearby can outweigh that state.", "These states are calculated without spin–orbit coupling, which would split Se 4p and Te 5p.", "The remaining notes are on the crystal's structure and ground state.", "Without spin–orbit coupling, a narrow gap in r²SCAN+rVV10 of a compound of Sb, Te, Hg or Tl can be too wide as well as too narrow.", "With spin–orbit coupling a gap in r²SCAN+rVV10 is usually too narrow, so it needn't be nearer the real one than the gap without."], "caution": "Some of these results are doubtful; see the notes after them.", "values": {"filled_shells": {"Cd 4d": {"electrons_per_atom": 10.0, "centre_eV": -8.06, "lower_mark_eV": -8.3, "upper_mark_eV": -7.7}, "Te 5s": {"electrons_per_atom": 1.9, "centre_eV": -10.58, "lower_mark_eV": -10.9, "upper_mark_eV": -7.0}, "Te 5p": {"electrons_per_atom": 5.1, "centre_eV": -1.74, "lower_mark_eV": -4.3, "upper_mark_eV": -0.5}, "Se 4p": {"electrons_per_atom": 5.2, "centre_eV": -2.21, "lower_mark_eV": -4.7, "upper_mark_eV": -0.8}}, "shares_within_0.3_eV_of_the_valence_band_top_percent": {"Se 4p": 47, "Te 5p": 45, "Cd 4d": 5, "the rest": 3}, "shares_within_0.3_eV_of_the_conduction_band_bottom_percent": {"Te 5s": 8, "Se 4p": 7, "Te 5p": 4, "the rest": 81}, "shares_of_the_highest_filled_state_percent": {"Te 5p": 47, "Se 4p": 47, "Cd 4d": 5, "the rest": 2}, "shares_of_the_lowest_empty_state_percent": {"Te 5s": 10, "the rest": 90}}, "structure": {"cell": {"a": 8.821, "b": 26.462, "c": 12.468}, "sites": [["Cd", "16b", 0.0005, 0.2442, 0], ["Cd", "16b", 0.0106, 0.0804, 0.5064], ["Cd", "16b", 0.0111, 0.418, 0.5096], ["Te", "16b", 0.0012, 0.3309, 0.1297], ["Se", "8a", 0, 0, 0.1314], ["Se", "8a", 0, 0, 0.6313], ["Se", "16b", 0.0002, 0.1649, 0.13]], "relaxed_in": "r²SCAN+rVV10", "starting_structure": "a calculated one from the Alexandria database"}, "ground_state": {"method": "r²SCAN+rVV10", "program": "our DFT code", "energy_above_hull_meV_per_atom": 8, "magnetic_order": "none"}, "notes_on_the_results": {"notes": ["At the conduction-band bottom the band is so light that few k-points lie near it, so the shares within 0.3 eV of it may be off by 10 points.", "The rest of the states lies in shells that aren't named, such as most elements' outer s, or in no orbital, as between the atoms. At the conduction-band bottom it is so large that the named shells are a poor description. Most metals' empty p shells aren't projected on, so their neighbours' counts and shares take in part of that weight.", "The remaining notes are on the crystal's structure and ground state.", "The ground state's band edges weren't searched for again with spin–orbit coupling, so its gap with that may be too wide."]}, "run_times": {"this_property": ["Our DFT code, r²SCAN+rVV10 single point with density of states (24 atoms, 5×5×5 k-mesh, 8×8×8 k-mesh for the density of states): 4.8 min on 16 vCPUs (AMD EPYC)."]}}